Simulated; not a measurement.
{"formula": "Y2Pt2S7", "space_group": "Fd-3m", "property": "Bader charges", "method": {"name": "r²SCAN, with Bader's analysis of the density", "program": "our DFT code", "known_error": "In our tests on over 100 crystals, our DFT code's and VASP's mean charges of an element differed by 0.01 e in the median, and by about 0.3 e at most, in perchlorates, where our DFT code's match a calculation with all the electrons."}, "notes": ["Sites are numbered by element in the order of the structure's list, and are given only where an element's atoms differ by 0.05 e or more.", "A Bader charge is not an oxidation state: in a salt it's usually smaller, and in an alloy it also counts how the atoms share the space.", "Our own script averages the atoms' charges, and gives any maximum of the density on a bond between two like atoms of a non-metal or metalloid to those atoms.", "The values leave out spin–orbit coupling."], "values": {"mean_charges_e": {"Y": 2.05, "Pt": 0.55, "S": -0.74}, "charges_of_unlike_sites_e": {"S1": -1.33, "S2": -0.65}, "mean_basin_volumes_Å3": {"Y": 14.3, "Pt": 16.5, "S": 23.4}}, "structure": {"origin_choice": 2, "cell": {"a": 12.171}, "sites": [["Y", "16c", 0, 0, 0], ["Pt", "16d", 0.5, 0.5, 0.5], ["S", "8a", 0.125, 0.125, 0.125], ["S", "48f", 0.4141, 0.125, 0.125]], "relaxed_in": "r²SCAN", "starting_structure": "a calculated one from the Materials Project"}, "ground_state": {"method": "r²SCAN", "program": "our DFT code", "energy_above_hull_meV_per_atom": 82, "magnetic_order": "none"}, "notes_on_the_results": {"notes": ["The remaining notes are on the crystal's structure and ground state.", "At its size, the gap in r²SCAN is typically 20 to 40% too narrow, by our tests, and can be under half the real one."]}, "run_times": {"this_property": ["Our DFT code, r²SCAN single point with Bader charges (22 atoms, 5×5×5 k-mesh): 23 s on 4 vCPUs (AMD EPYC)."]}}